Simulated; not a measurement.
{"formula": "CoPt", "space_group": "P4/nmm", "property": "orbital make-up of the electronic states", "method": {"name": "r²SCAN, with Löwdin's projections of the states", "program": "our DFT code", "known_error": "In our tests on 61 crystals, our DFT code and VASP agreed within 0.05 eV on a centre and 1 point on a share nine times in ten, but another choice of orbitals often changes a share by 10 to 60% of itself, and typically moves a centre by 0.1 eV, or by 0.3 for an early metal's d and 0.7 for a metal's p."}, "notes": ["Our DFT code projects the states on free atoms' orbitals, made orthogonal by Löwdin's method, and our own script averages over energy, so counts and shares are approximate.", "A shell's centre is the mean energy of the middle 80% of its filled states, over all its element's atoms, and its marks are the means around their 10% and 90% points. Its count includes its share of the bonds, so a formally empty shell has one too.", "Energies are from the Fermi level, and states are counted down to −12 eV. A shell may have gaps between its marks, so its centre is a mean and needn't be a level. Weight in a distant band can pull a mark far out, and the centre too.", "Densities of states are of both spins, and are converged to about 5%, except beside narrow peaks and in dips. Those at the Fermi level are averaged over about 0.1 eV, so beside a steep edge they take in its tail.", "The rest of the states lies in shells that aren't named, such as most elements' outer s, or in no orbital, as between the atoms. Most metals' empty p shells aren't projected on, so their neighbours' counts and shares take in part of that weight.", "These states are calculated without spin–orbit coupling, which would split Pt 5d.", "The remaining notes are on the crystal's structure and ground state.", "r²SCAN puts the magnetic metals Cr, Fe and Co too low in energy beside many of their compounds, so one that has been made can seem unstable, most of all where that element is among its competing phases.", "r²SCAN can give a metal moments that are too large, or that the real one lacks, and can choose the wrong order."], "caution": "The crystal's structure or ground state is in some doubt; see the notes after the results.", "structure": {"origin_choice": 2, "cell": {"a": 2.723, "c": 7.121}, "sites": [["Co", "2c", 0.25, 0.25, 0.1014], ["Pt", "2c", 0.25, 0.25, 0.6474]], "relaxed_in": "r²SCAN", "starting_structure": "a calculated one from the Alexandria database"}, "values": {"filled_shells": {"Co 3d": {"electrons_per_atom": 7.7, "centre_eV": -3.05, "lower_mark_eV": -5.3, "upper_mark_eV": -0.8}, "Pt 5d": {"electrons_per_atom": 9.0, "centre_eV": -3.58, "lower_mark_eV": -6.2, "upper_mark_eV": -1.0}}, "states_at_the_fermi_level_per_eV_per_atom": 0.84, "mean_states_per_eV_per_atom_in_ranges_from_the_fermi_level": {"−1.5 to 0 eV": 1.08, "−0.3 to 0 eV": 0.89, "0 to 0.3 eV": 0.89, "0 to 1.5 eV": 0.93}, "shares_at_the_fermi_level_percent": {"Co 3d": 62, "Pt 5d": 28, "the rest": 10}, "states_at_the_fermi_level_per_eV_per_atom_of_its_element": {"Co 3d": 1.03, "Pt 5d": 0.47}}, "ground_state": {"method": "r²SCAN", "program": "our DFT code", "energy_above_hull_meV_per_atom": 68, "magnetic_order": "ferromagnetic"}, "notes_on_the_results": {"notes": ["Within 1.5 eV of the Fermi level the density of states, per eV and atom and averaged over about 0.1 eV, is highest (1.60) at +0.80 eV. Within 1.5 eV of the Fermi level it is lowest (0.36) at the upper end of that range.", "The remaining notes are on the crystal's structure and ground state.", "Another structure of this formula, a measured one (COD 1525472) in space group P4/mmm, lies 65 meV per atom below the crystal."]}, "run_times": {"this_property": ["Our DFT code, r²SCAN single point with density of states (4 atoms, 845 k-points, 5,184-point k-mesh for the density of states, spin-polarised): 46 s on 4 vCPUs (AMD EPYC)."]}}